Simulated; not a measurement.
{"series": "Core levels after adsorption of aldehydes and ketones on amorphous SiO₂ with 4.1 OH per nm²", "what_changes": "the groups on the carbonyl", "about": "These values are gathered from the members' own records, and the series may have further members that aren't given here. A pair of members is compared in the methods that have both. The methods disagree on it if two put it in opposite orders, each by more than any stated margin, and it's otherwise too close to tell if one is within that margin. Signs are counted likewise. A percentage is null where the mean size is within the margin. Agreement between methods doesn't show that they're right.", "quantities": [{"quantity": "O 1s binding energy from the clean face's vacuum level, in eV", "methods_and_checks": ["Plane-wave PAW DFT in VASP 6.6.1, as the difference of total energies with and without a core hole, corrected on a surface for the hole's periodic images. Each functional takes the same structure, which r²SCAN+rVV10 in our DFT code relaxed, mostly from a learned potential's proposal. Each element's binding energies are tied to one measured line, so the functionals' agreement on their size shows little, and it's their changes between members that test them. The runs have a frozen core, and on our test molecules r²SCAN's 2p shifts of Al, Si, P and S were on average 6 to 7% larger than all-electron PySCF's, by up to 0.6 eV, and some metals' were off by as large a share or more. A small shift whose initial- and final-state parts nearly cancel can be off by a larger one. A member with unlike atoms of an element gives the sort that its note names. Unless the quantity names an element, that atom can be of another element from one member to the next, as the one that binds comes first. Outside metals each face has its own zero, its vacuum level, so a change of binding energy between faces includes that of their potentials, and spectra wouldn't show it as it stands. Members can differ in their site and coverage, and their own records have the known errors."], "members": [{"member": "HCHO", "note": "1s of O in HCHO (which has no bond to the surface), bonded to C; its own record has a doubt; its sort is unchecked against measurements. Its energy was slow to settle, probably as electrons drifted into a level that the hole pulls down, so every functional's value may include some or all of that transfer.", "HSE06": 539.69, "PBEsol": 539.67}, {"member": "MeCHO", "note": "1s of O in MeCHO (which has no bond to the surface), bonded to C; its own record has a doubt; its sort is unchecked against measurements. Its energy was slow to settle, probably as electrons drifted into a level that the hole pulls down, so every functional's value may include some or all of that transfer.", "HSE06": 539.05, "PBEsol": 539.09}, {"member": "acetone", "note": "1s of O in acetone (which has no bond to the surface), bonded to C; its sort is unchecked against measurements", "r²SCAN": 538.54, "HSE06": 538.53, "PBEsol": 538.6}, {"member": "butanal", "note": "1s of O in butanal (which has no bond to the surface), bonded to C; its sort is unchecked against measurements", "r²SCAN": 538.66, "HSE06": 538.64, "PBEsol": 538.69}, {"member": "benzaldehyde", "note": "1s of O in benzaldehyde (which has no bond to the surface), bonded to C; its sort is unchecked against measurements", "r²SCAN": 538.03, "HSE06": 537.99, "PBEsol": 538.09}]}, {"quantity": "shift of the named atom's line from the free molecule's, in eV", "methods_and_checks": ["Plane-wave PAW DFT in VASP 6.6.1, as the difference of total energies with and without a core hole, corrected on a surface for the hole's periodic images. Each functional takes the same structure, which r²SCAN+rVV10 in our DFT code relaxed, mostly from a learned potential's proposal. Each element's binding energies are tied to one measured line, so the functionals' agreement on their size shows little, and it's their changes between members that test them. The runs have a frozen core, and on our test molecules r²SCAN's 2p shifts of Al, Si, P and S were on average 6 to 7% larger than all-electron PySCF's, by up to 0.6 eV, and some metals' were off by as large a share or more. A small shift whose initial- and final-state parts nearly cancel can be off by a larger one. A member with unlike atoms of an element gives the sort that its note names. Unless the quantity names an element, that atom can be of another element from one member to the next, as the one that binds comes first. Outside metals each face has its own zero, its vacuum level, so a change of binding energy between faces includes that of their potentials, and spectra wouldn't show it as it stands. Members can differ in their site and coverage, and their own records have the known errors."], "members": [{"member": "HCHO", "note": "1s of O in HCHO (which has no bond to the surface), bonded to C; counted from free HCHO's O bonded to C; its own record has a doubt; its sort is unchecked against measurements. Its energy was slow to settle, probably as electrons drifted into a level that the hole pulls down, so every functional's value may include some or all of that transfer.", "HSE06": 0.26, "PBEsol": 0.07}, {"member": "MeCHO", "note": "1s of O in MeCHO (which has no bond to the surface), bonded to C; counted from free MeCHO's O bonded to C; its own record has a doubt; its sort is unchecked against measurements. Its energy was slow to settle, probably as electrons drifted into a level that the hole pulls down, so every functional's value may include some or all of that transfer.", "HSE06": 0.59, "PBEsol": 0.53}, {"member": "acetone", "note": "1s of O in acetone (which has no bond to the surface), bonded to C; counted from free acetone's O bonded to C; its sort is unchecked against measurements", "r²SCAN": 0.76, "HSE06": 0.74, "PBEsol": 0.72}, {"member": "butanal", "note": "1s of O in butanal (which has no bond to the surface), bonded to C; counted from free butanal's O bonded to C; its sort is unchecked against measurements", "r²SCAN": 0.46, "HSE06": 0.44, "PBEsol": 0.4}, {"member": "benzaldehyde", "note": "1s of O in benzaldehyde (which has no bond to the surface), bonded to C; counted from free benzaldehyde's O bonded to C; its sort is unchecked against measurements", "r²SCAN": 0.63, "HSE06": 0.59, "PBEsol": 0.6}]}, {"quantity": "C 1s binding energy from the clean face's vacuum level, in eV", "methods_and_checks": ["Plane-wave PAW DFT in VASP 6.6.1, as the difference of total energies with and without a core hole, corrected on a surface for the hole's periodic images. Each functional takes the same structure, which r²SCAN+rVV10 in our DFT code relaxed, mostly from a learned potential's proposal. Each element's binding energies are tied to one measured line, so the functionals' agreement on their size shows little, and it's their changes between members that test them. The runs have a frozen core, and on our test molecules r²SCAN's 2p shifts of Al, Si, P and S were on average 6 to 7% larger than all-electron PySCF's, by up to 0.6 eV, and some metals' were off by as large a share or more. A small shift whose initial- and final-state parts nearly cancel can be off by a larger one. A member with unlike atoms of an element gives the sort that its note names. Unless the quantity names an element, that atom can be of another element from one member to the next, as the one that binds comes first. Outside metals each face has its own zero, its vacuum level, so a change of binding energy between faces includes that of their potentials, and spectra wouldn't show it as it stands. Members can differ in their site and coverage, and their own records have the known errors."], "members": [{"member": "MeCHO", "note": "1s of C in MeCHO (which has no bond to the surface), bonded to H, O and C; its own record has a doubt; its sort is unchecked against measurements. Its energy was slow to settle, probably as electrons drifted into a level that the hole pulls down, so every functional's value may include some or all of that transfer. Its values, but for PBEsol's, are from a second start, which stops sooner, with less transfer of electrons, and where a transfer is real the first may be the better.", "HSE06": 294.62, "PBEsol": 294.28}, {"member": "acetone", "note": "1s of C in acetone (which has no bond to the surface), bonded to O and 2 C; its own record has a doubt; its sort is unchecked against measurements. Its energy was slow to settle, probably as electrons drifted into a level that the hole pulls down, so every functional's value may include some or all of that transfer.", "HSE06": 294.43, "PBEsol": 294.15}, {"member": "butanal", "note": "1s of C in butanal (which has no bond to the surface), bonded to H, O and C; its own record has a doubt; its sort is unchecked against measurements. Its energy was slow to settle, probably as electrons drifted into a level that the hole pulls down, so every functional's value may include some or all of that transfer.", "HSE06": 294.07, "PBEsol": 293.72}, {"member": "benzaldehyde", "note": "1s of C in benzaldehyde (which has no bond to the surface), bonded to H, O and C; its sort is unchecked against measurements", "r²SCAN": 293.22, "HSE06": 293.44, "PBEsol": 293.1}]}]}